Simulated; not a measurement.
{"formula": "Ca3IrO6", "space_group": "P2_1/c", "property": "refractive index and optical absorption", "method": {"name": "r²SCAN by independent particles, moved to HSE06's gap, without excitons, local fields, phonons or spin–orbit coupling", "program": "dft", "known_error": "We have no test on magnets, and in our tests on 54 other crystals with direct gaps over 1.2 eV, it missed the refractive index measured below the gap by 3% on average."}, "notes": ["Spin–orbit coupling, which is left out, may change the gap and this spectrum.", "The onsets share the error of HSE06's gap. In our one test on a magnet of a 4d or 5d metal HSE06's gap was about 2 eV wider than the measured one, and in 44 magnetic insulators of 3d metals it missed by 0.7 eV on average.", "The remaining notes are on the crystal's structure and ground state.", "The magnetic orders were compared without spin–orbit coupling, which is strong on Ir, and can change which is lowest.", "r²SCAN can choose the wrong magnetic order, or give one to a crystal that really has none."], "caution": "Some of these results are doubtful; see the notes after them.", "structure": {"cell": {"a": 5.518, "b": 5.807, "c": 9.688, "beta": 124.67}, "sites": [["Ca", "2a", 0, 0, 0], ["Ca", "4e", 0.2636, 0.0617, 0.7456], ["Ir", "2d", 0.5, 0, 0.5], ["O", "4e", 0.1586, 0.0515, 0.2738], ["O", "4e", 0.2679, 0.6779, 0.0519], ["O", "4e", 0.4003, 0.2235, 0.0694]], "relaxed_in": "r²SCAN", "starting_structure": "a calculated one from the Open Quantum Materials Database"}, "values": {"refractive_index_at_long_wavelengths": 2.33, "electronic_permittivity": 5.45, "refractive_index_at_589_nm": 2.77, "refractive_index_at_589_nm_by_polarisation": {"at 48° from a": 2.64, "at 31° from c": 2.74, "at 34° from b": 2.92}, "birefringence_at_long_wavelengths": 0.098, "birefringence_at_589_nm": 0.283, "abbe_number": null, "onset_of_direct_absorption_at_1_per_μm_eV": 2.21, "onset_above_band_gap_eV": 0.38, "onset_of_direct_absorption_at_10_per_μm_eV": 2.4, "direct_absorption_at_589_nm_per_μm": 0.34, "efficiency_of_an_ideal_solar_cell_0.5_μm_thick_by_direct_absorption_percent": 16.6}, "ground_state": {"method": "r²SCAN", "program": "dft", "energy_above_hull_meV_per_atom": 0, "magnetic_order": "antiferromagnetic"}, "notes_on_the_results": {"notes": ["Every transition is moved up by 1.18 eV, which makes the least direct gap 1.85 eV, as in HSE06. That is also its band gap, to within 0.02 eV.", "The transition across r²SCAN's least direct gap is forbidden or nearly so: its Kane energy 2|p|²/m is under 0.01 eV. No transition at that point up to 3.0 eV higher has a mean Kane energy of 1 eV.", "Direct absorption that is under 1 per μm, but can still matter in a thick piece, begins at the least direct gap of 1.85 eV.", "Some polarisation reaches 1 per μm at 2.17 eV, and at 2.26 eV all of them do, a spread of 0.09 eV. The first polarisation lies at 41° from b and the last at 27° from c, 63° apart.", "Up to 9 eV, the mean ε₂, smoothed, has peaks of 6.4 at 2.6 eV, 8.2 at 3.8 eV, 1.3 at 5.6 eV and 5.2 at 7.6 eV.", "Light of 589 nm lies above the direct gap, so the index there is the real part of a complex one, which we haven't tested and which can change fast with the wavelength. The mean index rises by 0.5730 from 656 to 486 nm, for an Abbe number of 3.1, which doesn't count, since the crystal absorbs at or near those wavelengths.", "Sunlight (AM1.5G) offers 18.8 mA/cm² above the band gap of 1.83 eV, of which a film 500 nm thick on a mirror, with no reflection at its front, absorbs 11.9. With only the radiative loss of a perfect absorber with that gap, a film's efficiency would be 16.6%. That is as uncertain as the absorption near the edge.", "The shift exceeds the gap that it corrects, so the strength of the absorption near the edge is uncertain. Where that absorption is strong, the index is uncertain too, even at long wavelengths. In a magnet one shift for all transitions is crude, and those within an ion's own shell, which colour many such crystals, are missing. Its magnetic order, with its orbitals, has less symmetry than the given structure, and so adds to any difference between polarisations. Domains, or warmth, would average that part out. If p, d or f levels of Ir form a band edge, spin–orbit coupling mixes them, which can brighten a weak or forbidden transition, though not one that parity forbids, and can shrink the spread between polarisations.", "The remaining notes are on the crystal's structure and ground state.", "Without a U, the gap in r²SCAN of a compound with moments on an open d shell can be several times too narrow."]}, "run_times": {"this_property": ["HSE06 single point (40 atoms, 16 k-points, spin-polarised): 44 s on 32 vCPUs (AMD EPYC).", "r²SCAN single point with independent-particle optics, 2 runs (40 atoms, 96 k-points, spin-polarised): 81 s (1 k-point for the optics, 130 empty bands) and 98 min (193 empty bands) on 16 vCPUs (AMD EPYC).", "Together these used 27 vCPU-hours."]}}